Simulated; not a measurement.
{"formula": "FeNi6Pt", "space_group": "P-6m2", "property": "magnetic ground state among collinear orders", "method": {"name": "r²SCAN", "program": "dft", "known_error": "On metals of V to Ni other than oxides and halides in our tests, it told rightly whether a magnet has a net moment or is an antiferromagnet in 82 of 96, made strong magnets' net moments 14% too large on average, and gave moments to 13 of 22 that have no magnetic order. Its competing phases and elements may have used any of our builds. Put on one zero, their energies agreed within 0.13 meV per atom in nine of ten, but about one magnetic run in fifty ended in another state."}, "notes": ["The moments are spins alone, and a site's is that within a sphere whose radius is about 0.4 of its atom's shortest bond.", "A label such as Ni1 counts that element's sites, in the structure's order.", "The values with spin–orbit coupling rest on a further run, with no atom moved and the spins started along c. All the others leave it out.", "Moments that are too large can reverse the polarisation's sign, as they do in iron.", "r²SCAN puts the magnetic metals Cr, Fe and Co too low in energy beside many of their compounds, so one that has been made can seem unstable, most of all where that element is among its competing phases.", "In our tests r²SCAN made most magnetic metals' net moments too large, a few by over half. A weak moment can be several times too large, and even a large one may not be real."], "caution": "Some of these results are doubtful; see the notes after them.", "values": {"magnetic_order": "ferromagnetic", "kind_of_order_is_decided_in_this_method": true, "net_moment_μB_per_formula_unit": 8.03, "magnetisation_T": 1.03, "site_moments_μB": {"Fe": 3.25, "Ni1": 0.84, "Ni2": 0.8, "Pt": 0.38}, "spin_polarisation_at_fermi_level_percent": -74, "with_spin_orbit": {"sizes_of_spin_moments_μB": {"Fe": 3.26, "Ni": 0.82, "Pt": 0.39}, "net_spin_moment_μB_per_formula_unit": 8.06}, "without_it_on_the_same_k_points": {"sizes_of_spin_moments_μB": {"Fe": 3.26, "Ni": 0.83, "Pt": 0.39}, "net_spin_moment_μB_per_formula_unit": 8.12}, "list_of_orders": [{"order": "parallel spins", "energy_meV_per_magnetic_atom": 0}, {"order": "spins opposed in none of the Fe–Fe pairs at 4.12 Å and 1/3 at 5.06 Å", "energy_meV_per_magnetic_atom": 31}, {"order": "spins opposed in none of the Fe–Fe pairs at 4.12 Å and 2/3 at 5.06 Å", "energy_meV_per_magnetic_atom": 61}, {"order": "spins opposed in all of the Fe–Fe pairs at 4.12 Å and none at 5.06 Å", "energy_meV_per_magnetic_atom": 73}]}, "structure": {"cell": {"a": 5.059, "c": 4.116}, "sites": [["Fe", "1a", 0, 0, 0], ["Ni", "3j", 0.5027, 0.4973, 0], ["Ni", "3k", 0.8306, 0.1694, 0.5], ["Pt", "1d", "1/3", "2/3", 0.5]], "relaxed_in": "r²SCAN", "starting_structure": "a calculated one from the Alexandria database"}, "ground_state": {"method": "r²SCAN", "program": "dft", "energy_above_hull_meV_per_atom": 61}, "notes_on_the_results": {"notes": ["By their coarse meshes of k-points, the list's energies can be several meV off.", "The polarisation is averaged over about 0.1 eV, and is negative since it favours the minority spin.", "This is the lowest state found from seven collinear starts. The list's distances and energies, per Fe or Ni atom, are from rougher runs with fewer k-points, on the structure relaxed from parallel spins. With the two compared states relaxed and with the full k-points, the best other state of short period (spins opposed in none of the pairs at 4.12 Å and 2/3 at 5.06 Å) lies 59 meV per Fe or Ni atom higher. An order that turns over less often, as with two layers up and two down, or unevenly, as with one spin in four, lies closer to parallel spins, at +31 meV per Fe or Ni atom in the rougher runs, but isn't counted as the best other state. The list leaves out further states, from +79 up."]}}